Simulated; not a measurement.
{"formula": "Y6RhBr10", "space_group": "P-1", "property": "relaxed structure and formation energy", "method": {"name": "r²SCAN+rVV10", "program": "dft"}, "notes": ["A learned potential took the relaxation's first steps, and DFT finished it. No distortion of lower symmetry was looked for, except any that an order of spins or orbitals brings, so the crystal may be unstable against one.", "The hull is built from a list of measured and predicted phases of these elements, in the same method. Most of those were relaxed by a learned potential and then loosely by DFT, which in a few left the potential's cell as it was.", "In our tests the cohesive energies of 22 transition metals missed by 0.4 eV per atom on average, and a compound carries its elements' errors in proportion.", "A label such as Y1 counts that element's sites, in the structure's order.", "The formation energy is relative to hcp Y (ferromagnetic in r²SCAN+rVV10, unlike the real metal; the moments lower that metal by about 40 meV per Y atom), fcc Rh and solid Br₂.", "Our list of phases has no other structure of this formula, so none was compared.", "r²SCAN+rVV10 can choose the wrong magnetic order, or give one to a crystal that really has none."], "caution": "Some of these results are doubtful; see the notes after them.", "values": {"formation_energy_eV_per_atom": -1.831, "energy_above_hull_meV_per_atom": 0, "cohesive_energy_eV_per_atom": 4.58, "band_gap_eV": 0.15, "gap_is_direct": false, "least_direct_gap_eV": 0.21, "density_g_per_cm3": 4.56, "volume_Å3_per_atom": 30.74, "magnetic_order": "ferromagnetic", "kind_of_order_is_decided_in_this_method": false, "net_moment_μB_per_formula_unit": 1.0, "dimensions_of_bonding": 3, "is_polar": false, "nearest_neighbours_Å": {"Y–Rh": 2.61, "Y–Br": 2.79}, "neighbours": {"Y1 and Y3": "1 Rh at 2.61 to 2.71 Å, 5 Br at 2.79 to 3.01 Å and 4 Y at 3.67 to 3.87 Å", "Y2": "1 Rh at 2.69 Å and 5 Br (3 at 2.90, 1 at 2.96 and 1 at 2.98 Å)", "Rh": "6 Y (2 at 2.61, 2 at 2.69 and 2 at 2.71 Å) [octahedron]", "Br1, Br2 and Br3": "3 Y at 2.90 to 2.99 Å", "Br4": "2 Y at 2.79 and 2.83 Å (82° apart)", "Br5": "4 Y (1 at 2.98, 2 at 3.00 and 1 at 3.01 Å)"}, "lowest_mixture_of_other_formulas": [{"formula": "Y4RhBr6", "space_group": "C2/c", "share_of_atoms": 0.647, "formation_energy_eV_per_atom": -1.771, "structure_is_by_analogy": true}, {"formula": "YBr2", "space_group": "P6_3/mmc", "share_of_atoms": 0.353, "formation_energy_eV_per_atom": -1.941, "structure_is_by_analogy": true}], "energy_above_that_mixture_meV_per_atom": 0}, "structure": {"cell": {"a": 7.239, "b": 8.975, "c": 9.097, "alpha": 108.78, "beta": 97.24, "gamma": 106.03}, "sites": [["Y", "2i", 0.0268, 0.7017, 0.9082], ["Y", "2i", 0.125, 0.0444, 0.7456], ["Y", "2i", 0.3741, 0.1426, 0.1839], ["Rh", "1a", 0, 0, 0], ["Br", "2i", 0.0896, 0.373, 0.8211], ["Br", "2i", 0.2011, 0.7302, 0.64], ["Br", "2i", 0.2666, 0.0885, 0.4654], ["Br", "2i", 0.3657, 0.4681, 0.278], ["Br", "2i", 0.4485, 0.8163, 0.088]], "relaxed_in": "r²SCAN+rVV10", "before_relaxation": {"source": "a guess, made by putting other elements into another crystal's structure, and relaxing or resizing it with learned potentials", "space_group": "P-1", "cell": {"a": 7.353, "b": 9.139, "c": 9.209, "alpha": 108.17, "beta": 96.91, "gamma": 105.53}, "sites": [["Y", "2i", 0.0295, 0.701, 0.9044], ["Y", "2i", 0.1274, 0.0487, 0.7527], ["Y", "2i", 0.3618, 0.1401, 0.1827], ["Rh", "1a", 0, 0, 0], ["Br", "2i", 0.0894, 0.3741, 0.8286], ["Br", "2i", 0.218, 0.7432, 0.6494], ["Br", "2i", 0.2515, 0.0874, 0.4612], ["Br", "2i", 0.351, 0.4607, 0.2815], ["Br", "2i", 0.4541, 0.8218, 0.0843]]}}, "notes_on_the_results": {"notes": ["Through its 5 Br, Y1 shares edges with 2 Y, and corners with 6 Y (Y–Br–Y 80 to 176°). Through its 5 Br, Y2 shares edges with 2 Y, and corners with 7 Y (Y–Br–Y 80 to 176°). Through its 5 Br, Y3 shares edges with 3 Y, and corners with 5 Y (Y–Br–Y 80 to 175°). That count leaves out Rh.", "The magnetic order is undecided, since a rougher run with opposed spins, which are slight within the atomic spheres, ended near or below parallel spins and wasn't followed up.", "The band gap is indirect, from the zone-boundary point k = (0.5, 0, 0) to a point near k = (0.08, 0.17, 0.05). Both edges of the gap belong to the minority spin. The least direct gap within one spin lies at a point near k = (0.25, −0.08, 0). Here k is in the reciprocal axes of the conventional cell.", "In r²SCAN+rVV10, a gap as narrow as this crystal's is often half the real one, or less."], "on_the_method": {"known_error": "On compounds with a large volume per atom in our tests, it missed measured formation enthalpies by 0.06 eV per atom and volumes by 1.7% on average. Its competing phases and elements may have used any of our builds. Put on one zero, their energies agreed within 0.13 meV per atom in nine of ten, but about one magnetic run in fifty ended in another state."}}, "run_times": {"relaxation_and_ground_state": ["The learned potential PET-MAD, first guess at the structure, which DFT may not use (17 atoms): 18 s on 4 vCPUs (AMD EPYC).", "r²SCAN+rVV10 single point, 20 runs: from 6 s (17 atoms, 36 k-points, spin-polarised, light settings) to 59 s (34 atoms, 18 k-points, spin-polarised, light settings) on 16 vCPUs, summing to 6.3 min.", "r²SCAN+rVV10 relaxation, 3 runs (17 atoms): from 18 s (80 k-points, 5 steps) to 84 s (80 k-points, spin-polarised, 8 steps) on 16 vCPUs, summing to 2.1 min.", "r²SCAN+rVV10 single point with band energies, 3 runs (17 atoms, 80 k-points, spin-polarised): from 21 s (bands at 30 k-points) to 80 s (bands at 76 k-points) on 16 vCPUs, summing to 2.6 min.", "Together these used 3.0 vCPU-hours."]}}